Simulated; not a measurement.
{"formula": "CaAuIn", "space_group": "P6_3/mmc", "property": "Bader charges", "method": {"name": "r²SCAN, with Bader's analysis of the density", "program": "our DFT code", "known_error": "In our tests on over 100 crystals, our DFT code's and VASP's mean charges of an element differed by 0.01 e in the median, and by about 0.3 e at most, in perchlorates, where our DFT code's match a calculation with all the electrons."}, "notes": ["A Bader charge is not an oxidation state: in a salt it's usually smaller, and in an alloy it also counts how the atoms share the space.", "Our own script averages the atoms' charges, and gives any maximum of the density on a bond between two like atoms of a non-metal or metalloid to those atoms.", "Electrons between the atoms, as in an electride, count as an atom's unless the density has a maximum there.", "The values leave out spin–orbit coupling."], "structure": {"cell": {"a": 4.819, "c": 7.066}, "sites": [["Ca", "2a", 0, 0, 0], ["Au", "2c", "1/3", "2/3", 0.25], ["In", "2d", "1/3", "2/3", 0.75]], "relaxed_in": "r²SCAN", "starting_structure": "a calculated one from the Open Quantum Materials Database"}, "values": {"mean_charges_e": {"Ca": 1.4, "Au": -1.39, "In": -0.01}, "mean_basin_volumes_Å3": {"Ca": 14.1, "Au": 31.8, "In": 25.2}}, "ground_state": {"method": "r²SCAN", "program": "our DFT code", "energy_above_hull_meV_per_atom": 43, "magnetic_order": "none"}, "notes_on_the_results": {"notes": ["The remaining notes are on the crystal's structure and ground state.", "The crystal lies 43 meV per atom above another structure of this formula, a measured one (COD 1510059) in space group Pnma."]}, "run_times": {"this_property": ["Our DFT code, r²SCAN single point with Bader charges (6 atoms, 700 k-points): 16 s on 4 vCPUs (Intel Xeon)."]}}